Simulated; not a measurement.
{"formula": "C14H16CoO9", "space_group": "P-1", "property": "altermagnetism and spin splitting", "method": {"name": "r²SCAN+rVV10", "program": "dft", "known_error": "Its classing of a given order agreed with a second analysis for all 137 antiferromagnets in our tests, so it is as sure as the calculated order and structure."}, "notes": ["The remaining notes are on the crystal's structure and ground state.", "Without a U, the gap in r²SCAN+rVV10 of a compound with moments on an open d shell can be several times too narrow.", "r²SCAN+rVV10 can choose the wrong magnetic order, or give one to a crystal that really has none."], "values": {"is_altermagnet": false, "largest_spin_moment_within_a_sphere_μB": 2.59}, "structure": {"cell": {"a": 4.668, "b": 5.553, "c": 26.359, "alpha": 89.64, "beta": 90.28, "gamma": 85.91}, "sites": [["Co", "1a", 0, 0, 0], ["Co", "1f", 0.5, 0, 0.5], ["H", "2i", 0.0614, 0.5255, 0.6384], ["H", "2i", 0.0481, 0.2895, 0.5068], ["H", "2i", 0.0542, 0.8634, 0.8746], ["H", "2i", 0.0544, 0.4207, 0.2763], ["H", "2i", 0.0646, 0.1705, 0.8057], ["H", "2i", 0.0763, 0.9471, 0.4308], ["H", "2i", 0.1815, 0.5388, 0.9644], ["H", "2i", 0.2737, 0.379, 0.4662], ["H", "2i", 0.1995, 0.6374, 0.0965], ["H", "2i", 0.2426, 0.5498, 0.195], ["H", "2i", 0.319, 0.6744, 0.6747], ["H", "2i", 0.2809, 0.3164, 0.7272], ["H", "2i", 0.3063, 0.718, 0.4296], ["H", "2i", 0.3735, 0.7444, 0.343], ["H", "2i", 0.3725, 0.8138, 0.142], ["H", "2i", 0.4107, 0.7305, 0.9686], ["C", "2i", 0.1773, 0.6902, 0.6415], ["C", "2i", 0.1946, 0.0882, 0.3141], ["C", "2i", 0.2076, 0.8442, 0.8438], ["C", "2i", 0.1982, 0.2593, 0.276], ["C", "2i", 0.2141, 0.0117, 0.8057], ["C", "2i", 0.3595, 0.7125, 0.5945], ["C", "2i", 0.3823, 0.8771, 0.3128], ["C", "2i", 0.4077, 0.6405, 0.8437], ["C", "2i", 0.392, 0.2258, 0.2352], ["C", "2i", 0.3964, 0.3948, 0.1948], ["C", "2i", 0.4135, 0.9838, 0.7656], ["C", "2i", 0.4059, 0.7034, 0.108], ["C", "2i", 0.4265, 0.1555, 0.7261], ["C", "2i", 0.4861, 0.1331, 0.9329], ["O", "2i", 0.0183, 0.1037, 0.3549], ["O", "2i", 0.2333, 0.6779, 0.9838], ["O", "2i", 0.236, 0.183, 0.9493], ["O", "2i", 0.249, 0.319, 0.5012], ["O", "2i", 0.2134, 0.8439, 0.451], ["O", "2i", 0.276, 0.8696, 0.5619], ["O", "2i", 0.3478, 0.0457, 0.0534], ["O", "2i", 0.3829, 0.4893, 0.8839], ["O", "2i", 0.4194, 0.4291, 0.4083]], "relaxed_in": "r²SCAN+rVV10", "starting_structure": "a measured one from the Crystallography Open Database"}, "ground_state": {"method": "r²SCAN+rVV10", "program": "dft", "energy_above_hull_meV_per_atom": 166, "magnetic_order": "antiferromagnetic", "kind_of_order_is_decided_in_this_method": null}, "notes_on_the_results": {"notes": ["In the calculated order, spins are opposed in all of the Co1–Co1 pairs at 4.67 Å and in all of the Co2–Co2 pairs at 4.67 Å. An element's sites are numbered as they come in the structure. The real crystal's pattern can be another.", "It isn't an altermagnet, since a translation takes one spin's atoms to the other's, which makes the two spins' bands the same at every k-point. None of the orders that were searched is one.", "The remaining notes are on the crystal's structure and ground state.", "Its volume ends 5% smaller than in the measured structure from which it began. The calculation leaves out thermal and zero-point expansion."]}}